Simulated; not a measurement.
{"formula": "Sr3Al2MoO9", "space_group": "P-3m1", "property": "large polarons", "method": {"name": "r²SCAN, by Fröhlich's model and Feynman's solution of it, from the band masses, the Born charges and the vibrations at Γ", "program": "dft", "known_error": "In our tests on six simple semiconductors and halides, the electrons' coupling lay within 20% of the value that follows from measurements in five (listed by Devreese, arXiv:cond-mat/0004497) and was half of it in CuCl (whose measured phonon we took from memory), and holes, edges of d or f bands and compounds of Pb, Bi or Po weren't tested."}, "notes": ["Masses are in electron masses, at the polar phonons' energy from each band edge, and α is the Fröhlich coupling. The model leaves out short-range forces, which can trap a carrier whatever its α.", "The remaining notes are on the crystal's structure and ground state.", "The gap in r²SCAN is typically 20 to 30% too narrow, by our tests."], "values": {"electron_frohlich_coupling": null, "electron_polaron_binding_meV": null, "electron_polaron_mass_m_e": null, "hole_frohlich_coupling": 3.04, "hole_polaron_binding_meV": 244, "hole_polaron_mass_m_e": 3.7, "mean_longitudinal_polar_phonon_meV": 77}, "structure": {"cell": {"a": 5.422, "c": 6.67}, "sites": [["Sr", "1a", 0, 0, 0], ["Sr", "2d", "1/3", "2/3", 0.3167], ["Al", "2d", "1/3", "2/3", 0.8526], ["Mo", "1b", 0, 0, 0.5], ["O", "3e", 0.5, 0, 0], ["O", "6i", 0.167, 0.833, 0.6651]], "relaxed_in": "r²SCAN", "starting_structure": "a calculated one from the Alexandria database"}, "ground_state": {"method": "r²SCAN", "program": "dft", "energy_above_hull_meV_per_atom": 2, "magnetic_order": "none"}, "notes_on_the_results": {"notes": ["ε∞ is 4.59 and ε₀ is 25.4, and 1/ε∞ − 1/ε₀, as a mean over directions, is 0.178. The longitudinal polar modes that screen most lie between 67 and 96 meV.", "Electrons, at Γ: the conductivity mass is 1.7, and α uses ⟨√m⟩² = 1.6. Summed over the polar modes, α is 3.01, and with a mean phonon of 77 meV the length √(ħ/2mω) is 5.6 Å. The polaron is bound by 241 meV, and its mass is 3.2. By direction and band, the masses run from about 1.0 to 8.5 or more, so one mass stands for them only roughly. So heavy a carrier, with so short a length, may really be a small polaron, which this model doesn't describe. Many carriers would lie further from the edge than the band was followed, so the conductivity mass and the polaron's mass are rough. The band is no ellipsoid, and by a rough estimate its warping could change the polaron's mass by over a fifth. None of these numbers for the electrons counts as a value, since in some directions their band turns back short of the energy at which its mass is fitted, so that the fitted masses jump from one direction to the next, and since in r²SCAN another valley at L, or a flat stretch of the band, lies within 0.05 eV of their edge, and the model leaves that out.", "Holes, at A: the conductivity mass is 1.7, and α uses ⟨√m⟩² = 1.6. Summed over the polar modes, α is 3.04, and with a mean phonon of 77 meV the length √(ħ/2mω) is 5.6 Å. The polaron is bound by 244 meV, and its mass is 3.7. With the band's anisotropy, the coupling adds to the polaron's mass, to first order, as α = 3.59 would in a round band. By direction and band, the masses run from about 0.90 to 7.1 or more, so one mass stands for them only roughly. So heavy a carrier, with so short a length, may really be a small polaron, which this model doesn't describe. The band is no ellipsoid, and by a rough estimate its warping could change the polaron's mass by a tenth to a fifth.", "Each band within 0.12 eV of an edge is calculated out to 0.4 Å⁻¹ from it, and interpolated smoothly between the calculated directions. The conductivity mass is from the carriers' mean squared speed in those bands, by Boltzmann's weights. Their kT is set to two fifths of the phonons' energy, so that a parabolic band's current would be carried at that energy.", "For the coupling and the range of masses, a band is taken as a parabola in each direction, which understates α and the polaron's mass where it flattens further out. Where it doesn't reach the phonons' energy, the parabola is fitted where it comes nearest to that, and is rough. In the coupling, a split-off band counts by its Boltzmann factor at 300 K, or is left out if it's over 0.04 eV away and flat in some direction. A polaron's mass is the conductivity mass times the factor that Feynman's whole solution gives for the ellipsoid that best fits its band."]}, "run_times": {"this_property": ["r²SCAN DFPT Γ-point phonons, permittivity and Born charges with their ground state (15 atoms, 100 k-points, further k-points of its own for the field's response): 37 s on 16 vCPUs (AMD EPYC).", "r²SCAN single point with band energies, 5 runs (15 atoms, 72 k-points): from 4 s (bands at 7 k-points) to 25 s (bands at 56 k-points) on 4 vCPUs, summing to 55 s.", "r²SCAN single point with band energies (15 atoms, 72 k-points, bands at 169 k-points): 19 s on 4 vCPUs (Intel Xeon).", "Together these used 15 vCPU-minutes."]}}